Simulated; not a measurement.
{"formula": "NH5FeP3O10", "space_group": "C2/c", "property": "electric field gradients and quadrupole couplings", "method": {"name": "r²SCAN+U (U = 2.5 eV on Fe)", "program": "dft", "known_error": "In our tests on 74 crystals, none a known magnet or with a U, 83 quadrupole couplings lay typically 10% from the measured ones, but small ones can be far off, and in four salts with nearly degenerate d orbitals Fe's Mössbauer splittings were mostly 1.6 to 3 times too large."}, "notes": ["The gradients are for atoms at rest. Vzz is the tensor's principal value of largest size. A coupling is the size of eQVzz/h, for the isotope's tabulated quadrupole moment Q (Stone, IAEA, INDC(NDS)-0833, 2021). A site's number counts its element's sites in the structure's order.", "The gradients are those of the magnetic state, whose order, uneven filling of the orbitals or slight distortion can give a site a gradient or an asymmetry that the structure's symmetry forbids. Where it makes a site's atoms differ, the largest is given. An NQR line leaves out the hyperfine field of that order, which would split it.", "Our tests had no ²H, and no ¹⁴N in a molecule. Where water or a CH₃, NH₃ or NH₄ group turns, a measured coupling is an average, and can be far smaller.", "The remaining notes are on the crystal's structure and ground state.", "In our tests on oxides, the gap in r²SCAN with a U missed measured ones by 0.5 eV on average, and was about as often too wide as too narrow.", "r²SCAN+U can choose the wrong magnetic order, or give one to a crystal that really has none."], "caution": "Some of these results are doubtful; see the notes after them.", "values": {"sites": {"N": {"Vzz_1e21_V_per_m2": 1.09, "asymmetry": 0.99, "isotope": "14N", "quadrupole_coupling_size_MHz": 0.54, "highest_NQR_line_MHz": 0.539}, "H1": {"Vzz_1e21_V_per_m2": 0.6, "asymmetry": 0.55, "isotope": "2H", "quadrupole_coupling_size_MHz": 0.042, "highest_NQR_line_MHz": 0.037}, "H2": {"Vzz_1e21_V_per_m2": 3.32, "asymmetry": 0.02, "isotope": "2H", "quadrupole_coupling_size_MHz": 0.23, "highest_NQR_line_MHz": 0.173}, "H3": {"Vzz_1e21_V_per_m2": 2.67, "asymmetry": 0.03, "isotope": "2H", "quadrupole_coupling_size_MHz": 0.184, "highest_NQR_line_MHz": 0.14}, "Fe": {"Vzz_1e21_V_per_m2": 2.09, "asymmetry": 0.23}, "P1": {"Vzz_1e21_V_per_m2": -5.38, "asymmetry": 0.6}, "P2": {"Vzz_1e21_V_per_m2": 6.3, "asymmetry": 0.26}, "O1": {"Vzz_1e21_V_per_m2": 9.09, "asymmetry": 0.35, "isotope": "17O", "quadrupole_coupling_size_MHz": 5.63, "highest_NQR_line_MHz": 1.65}, "O2": {"Vzz_1e21_V_per_m2": 13.2, "asymmetry": 0.39, "isotope": "17O", "quadrupole_coupling_size_MHz": 8.16, "highest_NQR_line_MHz": 2.38}, "O3": {"Vzz_1e21_V_per_m2": 9.44, "asymmetry": 0.66, "isotope": "17O", "quadrupole_coupling_size_MHz": 5.85, "highest_NQR_line_MHz": 1.64}, "O4": {"Vzz_1e21_V_per_m2": 9.25, "asymmetry": 0.46, "isotope": "17O", "quadrupole_coupling_size_MHz": 5.73, "highest_NQR_line_MHz": 1.65}, "O5": {"Vzz_1e21_V_per_m2": 9.79, "asymmetry": 0.18, "isotope": "17O", "quadrupole_coupling_size_MHz": 6.06, "highest_NQR_line_MHz": 1.81}}}, "structure": {"cell": {"a": 12.204, "b": 8.275, "c": 9.579, "beta": 113.39}, "sites": [["N", "4e", 0, 0.5508, 0.25], ["H", "4c", 0.25, 0.25, 0], ["H", "8f", 0.0092, 0.4771, 0.3392], ["H", "8f", 0.0754, 0.3778, 0.78], ["Fe", "4d", 0.25, 0.25, 0.5], ["P", "4e", 0, 0.1183, 0.25], ["P", "8f", 0.2125, 0.0728, 0.7934], ["O", "8f", 0.0736, 0.2139, 0.3887], ["O", "8f", 0.0812, 0.004, 0.1995], ["O", "8f", 0.1877, 0.2221, 0.8704], ["O", "8f", 0.2121, 0.4474, 0.5945], ["O", "8f", 0.2402, 0.3877, 0.3252]], "relaxed_in": "r²SCAN+U (U = 2.5 eV on Fe)", "starting_structure": "a calculated one from the Materials Project"}, "ground_state": {"method": "r²SCAN+U", "program": "dft", "energy_above_hull_meV_per_atom": 0, "magnetic_order": "antiferromagnetic"}, "notes_on_the_results": {"notes": ["By Löwdin's projections, N's p orbital along the axis of Vzz holds 1.39 electrons, and the two across it 1.42 each on average. These counts move charge from anions to cations, so they compare only between sites with like neighbours, and to about 0.03 electron. In our tests an imbalance of under 0.2 electron followed the gradient poorly.", "Where the asymmetry is near 1, Vzz's sign and axis say little."]}, "run_times": {"this_property": ["r²SCAN+U single point with electric field gradients (40 atoms, 84 k-points, spin-polarised): 78 s on 16 vCPUs (AMD EPYC).", "r²SCAN+U single point (40 atoms, 84 k-points, spin-polarised): 1.8 min on 16 vCPUs (AMD EPYC).", "Together these used 49 vCPU-minutes."]}}